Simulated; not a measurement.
{"formula": "Tl3AgU2Te6", "space_group": "C2/m", "property": "electric field gradients and quadrupole couplings", "method": {"name": "r²SCAN+rVV10", "program": "dft", "known_error": "In our tests on 74 crystals, none a known magnet or with a U, 83 quadrupole couplings lay typically 10% from the measured ones, but small ones can be far off, and in four salts with nearly degenerate d orbitals Fe's Mössbauer splittings were mostly 1.6 to 3 times too large."}, "notes": ["The gradients are for atoms at rest. Vzz is the tensor's principal value of largest size. A site's number counts its element's sites in the structure's order.", "Spin–orbit coupling is left out, which can move the gradients at and beside Tl, U and Te. In our tests it moved some heavy elements' by next to nothing, and Bi's in Bi₂Se₃ by over half.", "We haven't compared a gradient at Tl1 and Tl2 with measurement, so the known error doesn't cover it.", "The gradients are those of the magnetic state, whose order, uneven filling of the orbitals or slight distortion can give a site a gradient or an asymmetry that the structure's symmetry forbids. Where it makes a site's atoms differ, the largest is given.", "The remaining notes are on the crystal's structure and ground state.", "A partly filled 5f shell has several states in r²SCAN, and a calculation can end in one that is up to 0.1 eV per atom above the lowest, with another gap and another ranking of the magnetic orders. In our tests, r²SCAN's volumes for metals with moments on uranium ran from 4% too small to 7% too large.", "DFT can miss strong correlation in the 5f bands of uranium, so the real states at the Fermi level may be quite different.", "r²SCAN+rVV10 can give a metal moments that are too large, or that the real one lacks, and can choose the wrong order."], "caution": "Some of these results are doubtful; see the notes after them.", "structure": {"cell": {"a": 7.556, "b": 13.12, "c": 8.513, "beta": 106.96}, "sites": [["Tl", "2a", 0, 0, 0], ["Tl", "4g", 0, 0.3351, 0], ["Ag", "2d", 0, 0.5, 0.5], ["U", "4h", 0, 0.1665, 0.5], ["Te", "4i", 0.2344, 0, 0.7111], ["Te", "8j", 0.2421, 0.3293, 0.7186]], "relaxed_in": "r²SCAN+rVV10", "starting_structure": "a calculated one from the Alexandria database"}, "values": {"sites": {"Tl1": {"Vzz_1e21_V_per_m2": -6.93, "asymmetry": 0.43}, "Tl2": {"Vzz_1e21_V_per_m2": -4.72, "asymmetry": 0.87}, "Ag": {"Vzz_1e21_V_per_m2": -1.17, "asymmetry": 0.85, "Vzz_axis": "at 12° to its shortest bond (to Te)"}, "U": {"Vzz_1e21_V_per_m2": null}, "Te1": {"Vzz_1e21_V_per_m2": 9.74, "asymmetry": 0.26}, "Te2": {"Vzz_1e21_V_per_m2": 7.59, "asymmetry": 0.73}}}, "ground_state": {"method": "r²SCAN+rVV10", "program": "dft", "energy_above_hull_meV_per_atom": 46, "magnetic_order": "ferromagnetic", "kind_of_order_is_decided_in_this_method": false}, "notes_on_the_results": {"notes": ["In 10²¹ V/m², Vzz comes out as −6.65 (asymmetry 0.14) at U. That isn't given as a value, since the f shell may be partly filled, and this calculation can't be relied on for which of its orbitals are filled.", "By Löwdin's projections, Ag's d orbitals hold 9.92 electrons, and dxy + dx²−y² − (dxz + dyz)/2 − dz² is 0.00, with z along the axis of Vzz. These counts move charge from anions to cations, so they compare only between sites with like neighbours, and to about 0.03 electron. A positive imbalance makes Vzz more positive, but uneven p orbitals, which aren't counted, often outweigh it.", "At Tl1, Tl2, Te1 and Te2, a coarser mesh of k-points may change the gradient by up to a quarter, or by 0.04 × 10²¹ V/m² where it is small.", "Where the asymmetry is near 1, Vzz's sign and axis say little.", "The remaining notes are on the crystal's structure and ground state.", "The ground state's moments on uranium are the spins alone, without the orbital moments that spin–orbit coupling brings. The real moments on uranium, and their order, may be quite different, and in many such metals they vanish.", "The magnetic order is undecided, since the states that were compared may fill their orbitals differently.", "The gap depends on the magnetic order: on the k-points of the final runs in r²SCAN+rVV10, an order with opposed spins at +4.9 meV per U has a gap of about 0.3 eV, where the given order has none.", "The ground state's bands, in r²SCAN+rVV10, touch or overlap only slightly, and that functional can close a real gap."]}, "run_times": {"this_property": ["r²SCAN+rVV10 single point with electric field gradients, 2 runs (12 atoms, spin-polarised): 3.1 min (240 k-points) and 4.9 min (480 k-points) on 16 vCPUs (Intel Xeon).", "r²SCAN+rVV10 single point (12 atoms, 240 k-points, spin-polarised): 1.8 min on 16 vCPUs (Intel Xeon).", "Together these used 2.6 vCPU-hours."]}}